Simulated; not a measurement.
{"formula": "As4Se2S3", "space_group": "C2/c", "property": "dielectric response", "method": {"name": "r²SCAN perturbation theory for the field, and r²SCAN+rVV10 finite displacements for the vibrations, at 0 K", "program": "dft", "known_error": "In our tests against measurements, in r²SCAN, electronic permittivities of main-group and closed-shell compounds were typically 4% too high (65 crystals)."}, "notes": ["In our tests on crystals that have gaps under 1.5 eV and no Pb or Bi, the electronic permittivity was up to 40% off.", "The indices and the reflectance, at normal incidence, hold well below the gap and above the vibrations, and the polarisability is by Clausius and Mossotti's relation. A single permittivity is a mean over directions, and the single index and the reflectance follow from the mean electronic permittivity. The principal indices are listed lowest first, and the birefringence is their spread.", "Tensors have x along a and y in the plane of a and b, and a Born tensor is that of the atom at its site's listed position, with a row for each direction of the field. An element's sites are numbered in the structure's order.", "The listed frequencies are harmonic, at Γ and transverse, with each degenerate set given once, and a negative one is imaginary. Stability away from Γ wasn't calculated."], "caution": "Some of these results are doubtful; see the notes after them.", "structure": {"cell": {"a": 9.996, "b": 11.161, "c": 8.758, "beta": 109.2}, "sites": [["As", "8f", 0.1029, 0.0693, 0.1504], ["As", "8f", 0.1064, 0.4435, 0.4834], ["Se", "8f", 0.1782, 0.3725, 0.9019], ["S", "4e", 0, 0.3389, 0.25], ["S", "8f", 0.0788, 0.1266, 0.5742]], "relaxed_in": "r²SCAN+rVV10", "starting_structure": "a calculated one from the Alexandria database"}, "values": {"static_permittivity": null, "electronic_permittivity": 8.65, "ionic_permittivity": null, "refractive_index": 2.94, "principal_refractive_indices": [2.678, 2.679, 3.406], "birefringence": 0.728, "reflectance_below_the_gap": 0.243, "electronic_polarisability_Å3_per_formula_unit": 39.6, "static_permittivity_tensor": null, "electronic_permittivity_tensor": [[11.5, 0, -0.79], [0, 7.17, 0], [-0.79, 0, 7.33]], "born_charges_e": [{"site": "As1", "mean": 2.19, "tensor": [[3.14, 0.5, 0.64], [-0.04, 1.6, 0.6], [0.32, 0.85, 1.84]]}, {"site": "As2", "mean": 1.28, "tensor": [[1.27, 0.81, -0.35], [0.39, 1.01, 0.27], [0.01, 0.54, 1.57]]}, {"site": "Se", "mean": -1.34, "tensor": [[-2.85, 0.03, 1.16], [0.06, -0.56, -0.26], [0.31, 0.11, -0.6]]}, {"site": "S1", "mean": -1.83, "tensor": [[-0.86, 0, -0.2], [0, -1.69, 0], [-0.36, 0, -2.93]]}, {"site": "S2", "mean": -1.23, "tensor": [[-1.14, 0.25, -1.35], [0, -1.19, 0.5], [-0.46, 0.57, -1.35]]}], "infrared_active_frequencies_cm-1": [-14, 33, 41, 56, 57, 64, 72, 77, 90, 105, 106, 148, 155, 162, 205, 215, 254, 262, 291, 322, 337, 342, 351, 355], "permittivity_that_each_adds": null, "other_optical_frequencies_cm-1": [37, 48, 54, 58, 70, 91, 98, 104, 114, 115, 127, 130, 167, 174, 183, 214, 219, 221, 227, 262, 270, 291, 311, 319, 325, 371, 372], "highest_polar_longitudinal_frequency_cm-1": 361}, "ground_state": {"method": "r²SCAN+rVV10", "program": "dft", "energy_above_hull_meV_per_atom": 93, "magnetic_order": "none"}, "notes_on_the_results": {"notes": ["Light that passes straight through the layers has indices of 2.679 and 3.406, which differ by 0.726. The least direct gap is only 1.03 eV in r²SCAN+rVV10, whose gaps are usually too narrow, so the electronic permittivity and the figures that grow with it may be too large. In our tests r²SCAN's ε∞ was 7% above measurement in GaAs, but 29% in Cu₂O, whose band edge has d states.", "The static permittivity is too unsure to count as a result. A polar vibration, at 14i cm⁻¹, is too near zero to tell whether the crystal would distort, since for such a vibration a real frequency under 20 cm⁻¹ can't be told from an imaginary one. From the electrons and the real vibrations alone, the static permittivity would be 8.08 along b, and from 9.52 to 17.3 in the plane of a and c, with a mean of 11.6.", "The lowest optical vibration's kinetic energy is 57% As, 25% Se and 18% S, and the highest one's 79% S and 20% As.", "By site, the lowest vibration's kinetic energy is 29% As1, 28% As2, 25% Se and 11% S2.", "The structure's symmetry forbids piezoelectricity.", "The remaining notes are on the crystal's structure and ground state.", "At its size, the gap in r²SCAN+rVV10 is typically 20 to 40% too narrow, by our tests, and can be under half the real one."]}, "run_times": {"this_property": ["r²SCAN+rVV10 finite-difference Γ-point phonons with their ground state (18 atoms, 45 k-points): 13 s on one H100 GPU.", "r²SCAN+rVV10 finite-difference Γ-point phonons with their ground state (18 atoms, 200 k-points): 17 min on 16 vCPUs (AMD EPYC).", "r²SCAN DFPT permittivity and Born charges with their ground state (18 atoms, 45 k-points, further k-points of its own for the field's response): 8 s on one H100 GPU.", "Together these used 4.4 vCPU-hours and 21 s of an H100."]}}